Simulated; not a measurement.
{"formula": "AgCd2GaS4", "space_group": "Pmn2_1", "property": "the gap and the moments in a hybrid functional", "method": {"name": "a hybrid functional, starting from the crystal as relaxed in r²SCAN", "program": "dft", "settings": {"hybrid": "r2SCAN0"}, "run_in": "r²SCAN0", "as_run": ["The DFT code calculated the crystal as relaxed in r²SCAN, with no atom moved, in r²SCAN0, which has 25% exact exchange at every range, with the rest of exchange and correlation from r²SCAN."], "in_general": "Bands and any moments are made self-consistent in the hybrid from the ground state's magnetic order, with atoms held and without spin–orbit coupling. The less a crystal screens, the more exact exchange it needs. In our tests against 125 nonmagnetic solids' measured gaps, HSE06 was mostly nearer where PBE0 gave under 5 eV, which averaged 0.5 too wide. PBE0 was nearer above. Beyond 6.5 eV both fell short. The DFT code gives the levels and the moments, and our own scripts find the band edges among them."}, "notes": ["The DFT code calculated the crystal as relaxed in r²SCAN, with no atom moved, in r²SCAN0, which has 25% exact exchange at every range, with the rest of exchange and correlation from r²SCAN."], "values": {"band_gap_by_r²SCAN0_in_eV": 3.16}, "structure": {"cell": {"a": 8.178, "b": 6.926, "c": 6.631}, "sites": [["Ag", "2a", 0, 0.1596, 0], ["Cd", "4b", 0.2472, 0.3239, 0.496], ["Ga", "2a", 0, 0.8228, 0.4998], ["S", "2a", 0, 0.1338, 0.6146], ["S", "2a", 0, 0.8201, 0.1557], ["S", "4b", 0.2324, 0.6749, 0.6125]], "relaxed_in": "r²SCAN", "starting_structure": "a measured one from the Crystallography Open Database"}, "notes_on_the_results": {"notes": ["Band gap (r²SCAN0): 3.16 eV, direct, at Γ. r²SCAN's own gap is 1.59 eV, and direct."]}, "run_times": {"this_calculation": ["r²SCAN0 single point with band energies (16 atoms, 36 k-points, bands at 4 k-points): 79 s on 16 vCPUs (Intel Xeon)."]}}